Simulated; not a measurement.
{"formula": "SrMoN3", "space_group": "P1", "property": "point defect", "of": {"defect": "N vacancy", "site": ["N", "1a", 0.6517, 0.3822, 0.6819]}, "method": {"name": "HSE06 supercell at one k-point, with the atoms held where r²SCAN left them after a search in PBEsol, and corrected for its size", "program": "VASP 6.6.1, with our DFT code for the band gap and the permittivities, and pydefect 0.10.1 for the correction", "known_error": "Seven anion vacancies' levels were 0.5 eV from measured ones on average."}, "caution": "Some of these results are doubtful; see the notes after them.", "values": {"host_band_gap_eV": 1.42, "stable_charges": [2, 1, 0], "transition_levels": [{"charges": "+2/+1", "above_valence_band_eV": 0.66, "below_conduction_band_eV": 0.77}, {"charges": "+1/0", "above_valence_band_eV": 1.0, "below_conduction_band_eV": 0.42}]}, "structure": {"cell": {"a": 3.665, "b": 6.319, "c": 6.616, "alpha": 109.94, "beta": 96.42, "gamma": 90.7}, "sites": [["Sr", "1a", 0, 0, 0], ["Sr", "1a", 0.0637, 0.5366, 0.4672], ["Mo", "1a", 0.4763, 0.5125, 0.984], ["Mo", "1a", 0.5392, 0.037, 0.4802], ["N", "1a", 0.0642, 0.1056, 0.4229], ["N", "1a", 0.5127, 0.337, 0.1422], ["N", "1a", 0.5221, 0.8096, 0.1673], ["N", "1a", 0.5531, 0.8701, 0.6455], ["N", "1a", 0.6517, 0.3822, 0.6819], ["N", "1a", 0.9462, 0.4907, 0.8427]], "relaxed_in": "r²SCAN", "starting_structure": "a calculated one from the Alexandria database"}, "ground_state": {"method": "r²SCAN", "program": "our DFT code", "energy_above_hull_meV_per_atom": 54, "magnetic_order": "none"}, "notes_on_the_results": {"notes": ["Charges from +3 to −1 were calculated, in a supercell of 60 atoms whose images lie 9.7 Å apart. There, at one mean-value k-point, away from Γ, VASP relaxed nine defect structures with PBEsol, and then, with r²SCAN, the best at each charge that the defect held. A relaxation stops, often at its first step in the second functional, once it is predicted to gain under 4 meV more in the first or 8 meV in the second, and that gain is counted. One that runs out of steps may have up to 50 meV left. The size correction (after Kumagai and Oba) uses a static permittivity of 13 to 22 by axis. Of three sites it is on the one that is lowest at a charge of +1, by 1.47 and 2.13 eV in PBEsol. Its other charges were started only there, and on another site its levels may differ. Of the six sites that N has, only three were calculated.", "VASP then ran HSE06 on three of the defect's structures and on the perfect cell, with the atoms held. Those are the states that were stable in r²SCAN or might become so, and the hybrid hasn't tested any other charge. The valence-band top is the perfect cell's highest level, moved by r²SCAN's step from its k-point to the true top, and the gap of 1.4 eV is HSE06's by our DFT code.", "As the Fermi level rises through the gap, the defect's charge goes from +2 to +1, then 0. (+2/+1) lies 0.66 eV above the valence-band top and 0.77 eV below the conduction-band bottom. (+1/0) lies 1.00 eV above the valence-band top and 0.42 eV below the conduction-band bottom. No negative state was found to be stable in the gap.", "Counting from the valence-band top, the study from r²SCAN's energies, in the same gap, has (+2/+1) at 0.57 eV; (+1/0) not settled.", "At a charge of +1, its nearest N (at first 1.41 Å away) moves about 0.05 Å outwards. At a charge of 0, with one unpaired electron and 51% of the atoms' spin on two Mo, its nearest N (at first 1.41 Å away) moves about 0.05 Å outwards. At a charge of +2, with one unpaired electron and 64% of the atoms' spin on two N, its nearest N (at first 1.41 Å away) moves about 0.05 Å outwards.", "At a charge of +2, HSE06 leaves a force of 0.8 eV/Å, net of any in the perfect cell, on an atom, so that state might gain up to some tenths of an eV by relaxing. At a charge of 0 the structure wasn't relaxed in the hybrid, and may spread the electron too far in so polar a crystal, so its level may be deeper.", "The remaining notes are on the crystal's structure and ground state.", "Learned potentials relaxed some other structures of this formula and put them higher, and DFT didn't calculate them, so one may still be lower.", "At its size, the gap in r²SCAN is typically 20 to 40% too narrow, by our tests, and can be under half the real one."]}, "run_times": {"this_property": ["Our DFT code, r²SCAN single point (10 atoms, 60 k-points): 8 s on 4 vCPUs (AMD EPYC).", "Our DFT code, HSE06 single point with band energies (10 atoms, 128 k-points, bands at 4 k-points): 2.5 min on 16 vCPUs (AMD EPYC).", "Our DFT code, r²SCAN single point with band energies (10 atoms, 128 k-points, bands at 4 k-points): 14 s on 4 vCPUs (AMD EPYC).", "Our DFT code, r²SCAN DFPT Γ-point phonons, permittivity and Born charges with their ground state (10 atoms, 180 k-points, further k-points of its own for the field's response): 71 s on 16 vCPUs (AMD EPYC).", "pydefect, finite-size charge corrections, 12 runs: 2 to 3 s each on 4 vCPUs, summing to 33 s.", "Its runs, timed or not, include those on the perfect crystal, and the semilocal search for the defect's structures."]}}